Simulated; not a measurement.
{"formula": "AuAsF6", "space_group": "Ia-3", "property": "dielectric response", "method": {"name": "r²SCAN perturbation theory, at 0 K", "program": "dft"}, "notes": ["In our tests on crystals that have gaps under 1.5 eV and no Pb or Bi, the electronic permittivity was up to 40% off.", "The indices and the reflectance, at normal incidence, hold well below the gap and above the vibrations, and the polarisability is by Clausius and Mossotti's relation.", "Tensors have x along a and y in the plane of a and b, and a Born tensor is that of the atom at its site's listed position, with a row for each direction of the field.", "The listed frequencies are harmonic, at Γ and transverse, with each degenerate set given once, and a negative one is imaginary. Stability away from Γ wasn't calculated.", "The values leave out spin–orbit coupling.", "The remaining notes are on the crystal's structure and ground state.", "With spin–orbit coupling a gap in r²SCAN is usually too narrow, so it needn't be nearer the real one than the gap without."], "caution": "Some of these results are doubtful; see the notes after them.", "values": {"static_permittivity": null, "electronic_permittivity": 2.73, "ionic_permittivity": null, "refractive_index": 1.65, "principal_refractive_indices": [1.653, 1.653, 1.653], "birefringence": 0.0, "reflectance_below_the_gap": 0.061, "electronic_polarisability_Å3_per_formula_unit": 9.38, "static_permittivity_tensor": null, "electronic_permittivity_tensor": [[2.73, 0, 0], [0, 2.73, 0], [0, 0, 2.73]], "born_charges_e": [{"site": "Au", "mean": 1.56, "tensor": [[1.56, -0.16, -0.14], [-0.14, 1.56, -0.16], [-0.16, -0.14, 1.56]]}, {"site": "As", "mean": 4.35, "tensor": [[4.35, -0.18, 0.05], [0.05, 4.35, -0.18], [-0.18, 0.05, 4.35]]}, {"site": "F", "mean": -0.98, "tensor": [[-1.13, -0.36, 0.24], [-0.37, -0.94, 0.21], [0.34, 0.25, -0.89]]}], "infrared_active_frequencies_cm-1": [-14, 46, 55, 79, 111, 229, 237, 240, 353, 363, 387, 633, 647, 663], "permittivity_that_each_adds": null, "other_optical_frequencies_cm-1": [16, 42, 69, 77, 81, 83, 98, 111, 121, 243, 245, 337, 348, 352, 352, 357, 380, 391, 509, 514, 572, 630, 639, 656, 663], "highest_polar_longitudinal_frequency_cm-1": 707}, "structure": {"cell": {"a": 9.504}, "sites": [["Au", "8a", 0, 0, 0], ["As", "8b", 0.25, 0.25, 0.25], ["F", "48e", 0.1116, 0.1443, 0.3084]], "relaxed_in": "r²SCAN", "starting_structure": "a calculated one from the Open Quantum Materials Database"}, "ground_state": {"method": "r²SCAN", "program": "dft", "energy_above_hull_meV_per_atom": 63, "magnetic_order": "none"}, "notes_on_the_results": {"notes": ["The least direct gap is only 1.08 eV in r²SCAN, whose gaps are usually too narrow, so the electronic permittivity and the figures that grow with it may be too large. In our tests r²SCAN's ε∞ was 7% above measurement in GaAs, but 29% in Cu₂O, whose band edge has d states.", "The static permittivity is too unsure to count as a result. A polar vibration, at 14i cm⁻¹, is too near zero to tell whether the crystal would distort, since for such a vibration a real frequency under 20 cm⁻¹ can't be told from an imaginary one. From the electrons and the real vibrations alone, the static permittivity would be 6.29. That leaves out a polar vibration that came out imaginary or at zero, so a real crystal's value may be far higher for a field along that vibration's dipole.", "The lowest optical vibration's kinetic energy is 77% Au and 14% F, and the highest one's 69% F and 31% As.", "The structure's symmetry forbids piezoelectricity.", "The remaining notes are on the crystal's structure and ground state.", "The ground state's band edges weren't searched for again with spin–orbit coupling, so its gap with that may be too wide.", "In our tests on compounds of Rh, Ir, Pd, Pt or Au with oxygen or a halogen, so narrow a gap in r²SCAN was typically 45 to 65% narrower than HSE06's, which may itself be too wide."], "on_the_method": {"known_error": "In our tests against measurements, in r²SCAN, electronic permittivities under 5, in transition metals' compounds, were typically 10% off (4 crystals)."}}, "run_times": {"this_property": ["r²SCAN DFPT Γ-point phonons, permittivity and Born charges with their ground state (32 atoms, 4×4×4 k-mesh, 4×4×4 k-mesh for the field's response in a reduced basis): 17 min on 16 vCPUs (AMD EPYC)."]}}